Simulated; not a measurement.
{"formula": "GdInBr6", "space_group": "C2", "property": "magnetic ground state among collinear orders", "method": {"name": "r²SCAN+rVV10", "program": "dft", "known_error": "On compounds whose moments are Gd's in our tests, it told rightly whether a magnet has a net moment or is an antiferromagnet in 74 of 88, and gave a net moment to 14 of the 68 antiferromagnets. Its competing phases and elements may have used any of our builds. Put on one zero, their energies agreed within 0.13 meV per atom in nine of ten, but about one magnetic run in fifty ended in another state."}, "notes": ["The moments are spins alone, and a site's is that within a sphere whose radius is about 0.4 of its atom's shortest bond.", "The gap of a halide in r²SCAN+rVV10 is typically 25 to 35% too narrow, by our tests."], "caution": "Some of these results are doubtful; see the notes after them.", "values": {"magnetic_order": "ferromagnetic", "kind_of_order_is_decided_in_this_method": false, "net_moment_μB_per_formula_unit": 7.0, "magnetisation_T": 0.31, "site_moments_μB": {"Gd": 6.97}}, "structure": {"cell": {"a": 6.927, "b": 11.995, "c": 6.739, "beta": 109.8}, "sites": [["Gd", "2a", 0, 0, 0], ["In", "2a", 0, 0.3323, 0], ["Br", "4c", 0.2347, 0.1733, 0.2526], ["Br", "4c", 0.2358, 0.3341, 0.7551], ["Br", "4c", 0.257, 0.9896, 0.7513]], "relaxed_in": "r²SCAN+rVV10", "starting_structure": "a calculated one from the Open Quantum Materials Database"}, "ground_state": {"method": "r²SCAN+rVV10", "program": "dft", "energy_above_hull_meV_per_atom": 28}, "notes_on_the_results": {"notes": ["The lowest orders that were compared lie within 1 meV per magnetic atom of each other, so in this method the crystal would order only below about 10 K, if at all, unless other pairs of spins couple more strongly.", "The magnetic order is undecided, since the lowest states are too close to rank with confidence. One of them has opposed spins and no net moment, and the values are for another.", "This is the lowest state found from six collinear starts. With the full k-points, and relaxed only where that promised a gain, the best other state, in which the share of Gd–Gd pairs that are opposed is all at 6.74 Å and 2/3 at 6.93 Å, lies within 0.1 meV per Gd of it."]}}